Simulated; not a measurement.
{"formula": "K3Sm2ErO6", "space_group": "C2/m", "property": "band gap", "method": {"name": "HSE06, without phonons or spin–orbit coupling", "program": "our DFT code", "known_error": "In our tests on crystals other than halides to which it gave 4 to 6 eV, HSE06 missed 14 measured band gaps by 0.4 eV on average, nearly always too narrow, and 28 edges of absorption by as much, either way."}, "notes": ["Real 4f levels can lie within the gap, and absorb light below it.", "Coordinates of k are in the reciprocal axes of the conventional cell.", "The remaining notes are on the crystal's structure and ground state.", "Sm and Er are calculated as trivalent, with their 4f electrons held in the core, so those moments and levels are left out. Their PAW files are pslibrary's, regenerated with an added f projector that was set by agreement with VASP.", "Sm's empty 4f level may really lie below the conduction band, and narrow the gap."], "structure": {"cell": {"a": 6.078, "b": 10.528, "c": 6.533, "beta": 108.03}, "sites": [["K", "2a", 0, 0, 0], ["K", "4g", 0, 0.335, 0], ["Sm", "4h", 0, 0.1667, 0.5], ["Er", "2d", 0, 0.5, 0.5], ["O", "4i", 0.2391, 0, 0.6882], ["O", "8j", 0.2244, 0.3382, 0.6885]], "relaxed_in": "r²SCAN", "starting_structure": "a calculated one from the Alexandria database"}, "values": {"band_gap_eV": 5.36, "gap_type": "indirect", "valence_top_at": "Γ", "conduction_bottom_at": "zone-boundary point k = (0, 1, 0)", "least_direct_gap_eV": 5.47, "least_direct_gap_at": "zone-boundary point k = (0.5, 0.5, −0.5)"}, "ground_state": {"method": "r²SCAN", "program": "our DFT code", "energy_above_hull_meV_per_atom": 5, "band_gap_eV": 4.32, "magnetic_order_without_4f_moments": "none"}, "run_times": {"this_property": ["Our DFT code, HSE06 single point with band energies (12 atoms, 3×3×3 k-mesh, bands at 7 k-points): 1.8 min on 16 vCPUs (Intel Xeon)."]}}